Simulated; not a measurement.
{"formula": "CoSeO3·H2O", "space_group": "P2_1/c", "property": "infrared spectrum", "method": {"name": "r²SCAN+U+rVV10 (U = 2.3 eV on Co), from the harmonic vibrations at Γ and the Born charges, with those charges from Berry phases, and with the electronic permittivity in HSE06", "program": "dft", "known_error": "In our tests of r²SCAN on 200 measured infrared and Raman lines of 41 crystals, half of the frequencies were within 1.6% and nine in ten within 7%, soft ones worst, but no intensity was compared with a measurement; none of those tests was on a magnet."}, "notes": ["In our tests HSE06's electronic permittivity was 5% below the measured one in MnO, and 7 to 25% below PBEsol+U's in four oxides.", "By symmetry, the optical modes are 24Ag + 24Bg, seen in Raman spectra alone; and 23Au + 22Bu, seen in infrared spectra alone.", "Only a few kinds of bond are examined in naming a mode's motion, so it may also stretch others.", "The lines are at their harmonic, transverse frequencies. Stability away from Γ wasn't calculated. Intensities are areas, averaged over directions and for a mole of the formula as it's written. A relative one has the largest as 100, and is null where symmetry forbids the line. Brackets give the direction of the field that is absorbed. Only the main shares of the kinetic energy are given.", "Harmonic stretches of bonds to H lie several per cent above the real ones.", "The remaining notes are on the crystal's structure and ground state.", "In our tests on oxides, the gap in r²SCAN with a U missed measured ones by 0.5 eV on average, and was about as often too wide as too narrow.", "r²SCAN+U+rVV10 can choose the wrong magnetic order, or give one to a crystal that really has none."], "values": {"infrared_active_lines": 45, "strongest_line_cm-1": 3412, "its_intensity_km_per_mol": 1228, "total_intensity_km_per_mol": 5339, "highest_polar_longitudinal_frequency_cm-1": 3599, "lines": [{"frequency_cm-1": 33, "symmetry": "Ag", "relative_intensity": null, "raman_active": true, "kinetic_energy": "Se 36%, Co 32%, O 31%", "motion": "shifts SeO₃ groups"}, {"frequency_cm-1": 43, "symmetry": "Ag", "relative_intensity": null, "raman_active": true, "kinetic_energy": "Se 36%, O 32%, Co 32%", "motion": "shifts SeO₃ groups"}, {"frequency_cm-1": 50, "symmetry": "Bg", "relative_intensity": null, "raman_active": true, "kinetic_energy": "Se 40%, Co 30%, O 29%", "motion": "shifts SeO₃ groups"}, {"frequency_cm-1": 96, "symmetry": "Au (∥ b)", "relative_intensity": 0, "raman_active": false, "kinetic_energy": "Se 63%, O 19%, Co 18%", "motion": "shifts SeO₃ groups"}, {"frequency_cm-1": 102, "symmetry": "Bg", "relative_intensity": null, "raman_active": true, "kinetic_energy": "Se 62%, Co 22%, O 15%", "motion": "shifts SeO₃ groups"}, {"frequency_cm-1": 113, "symmetry": "Au (∥ b)", "relative_intensity": 0, "raman_active": false, "kinetic_energy": "Se 66%, O 32%", "motion": "shifts SeO₃ groups"}, {"frequency_cm-1": 124, "symmetry": "Bg", "relative_intensity": null, "raman_active": true, "kinetic_energy": "Se 62%, O 36%", "motion": "shifts SeO₃ groups"}, {"frequency_cm-1": 136, "symmetry": "Bu (⊥ b)", "relative_intensity": 0, "raman_active": false, "kinetic_energy": "Co 54%, O 28%, Se 17%"}, {"frequency_cm-1": 136, "symmetry": "Ag", "relative_intensity": null, "raman_active": true, "kinetic_energy": "Co 55%, O 26%, Se 18%"}, {"frequency_cm-1": 148, "symmetry": "Bg", "relative_intensity": null, "raman_active": true, "kinetic_energy": "O 69%, Co 26%"}, {"frequency_cm-1": 148, "symmetry": "Au (∥ b)", "relative_intensity": 0, "raman_active": false, "kinetic_energy": "O 73%, Co 25%"}, {"frequency_cm-1": 151, "symmetry": "Bg", "relative_intensity": null, "raman_active": true, "kinetic_energy": "Co 51%, O 40%"}, {"frequency_cm-1": 151, "symmetry": "Au (∥ b)", "relative_intensity": 0, "raman_active": false, "kinetic_energy": "Co 62%, O 31%"}, {"frequency_cm-1": 159, "symmetry": "Bu (⊥ b)", "relative_intensity": 3, "raman_active": false, "kinetic_energy": "O 73%"}, {"frequency_cm-1": 160, "symmetry": "Ag", "relative_intensity": null, "raman_active": true, "kinetic_energy": "O 75%, Se 15%"}, {"frequency_cm-1": 167, "symmetry": "Ag", "relative_intensity": null, "raman_active": true, "kinetic_energy": "O 59%, Se 27%"}, {"frequency_cm-1": 177, "symmetry": "Bu (⊥ b)", "relative_intensity": 1, "raman_active": false, "kinetic_energy": "O 46%, Se 42%"}, {"frequency_cm-1": 190, "symmetry": "Bg", "relative_intensity": null, "raman_active": true, "kinetic_energy": "O 70%", "motion": "shifts H₂O groups"}, {"frequency_cm-1": 192, "symmetry": "Bu (⊥ b)", "relative_intensity": 0, "raman_active": false, "kinetic_energy": "O 38%, Co 35%, Se 23%"}, {"frequency_cm-1": 193, "symmetry": "Ag", "relative_intensity": null, "raman_active": true, "kinetic_energy": "Se 36%, Co 34%, O 27%"}, {"frequency_cm-1": 196, "symmetry": "Au (∥ b)", "relative_intensity": 0, "raman_active": false, "kinetic_energy": "O 75%", "motion": "shifts H₂O groups"}, {"frequency_cm-1": 199, "symmetry": "Ag", "relative_intensity": null, "raman_active": true, "kinetic_energy": "O 50%, Co 39%"}, {"frequency_cm-1": 201, "symmetry": "Bu (⊥ b)", "relative_intensity": 5, "raman_active": false, "kinetic_energy": "O 58%, Co 32%"}, {"frequency_cm-1": 204, "symmetry": "Bu (⊥ b)", "relative_intensity": 3, "raman_active": false, "kinetic_energy": "O 35%, Se 32%, Co 30%"}, {"frequency_cm-1": 209, "symmetry": "Ag", "relative_intensity": null, "raman_active": true, "kinetic_energy": "O 46%, Se 34%, Co 16%"}, {"frequency_cm-1": 222, "symmetry": "Au (∥ b)", "relative_intensity": 0, "raman_active": false, "kinetic_energy": "O 88%", "motion": "turns SeO₃ groups"}, {"frequency_cm-1": 223, "symmetry": "Bg", "relative_intensity": null, "raman_active": true, "kinetic_energy": "O 87%", "motion": "turns SeO₃ groups"}, {"frequency_cm-1": 240, "symmetry": "Au (∥ b)", "relative_intensity": 0, "raman_active": false, "kinetic_energy": "O 79%"}, {"frequency_cm-1": 240, "symmetry": "Ag", "relative_intensity": null, "raman_active": true, "kinetic_energy": "O 66%, Co 31%"}, {"frequency_cm-1": 240, "symmetry": "Bg", "relative_intensity": null, "raman_active": true, "kinetic_energy": "O 72%", "motion": "shifts H₂O groups"}, {"frequency_cm-1": 249, "symmetry": "Bu (⊥ b)", "relative_intensity": 1, "raman_active": false, "kinetic_energy": "O 75%, Co 20%"}, {"frequency_cm-1": 251, "symmetry": "Au (∥ b)", "relative_intensity": 0, "raman_active": false, "kinetic_energy": "O 46%, Co 38%"}, {"frequency_cm-1": 253, "symmetry": "Bg", "relative_intensity": null, "raman_active": true, "kinetic_energy": "O 58%, Co 30%"}, {"frequency_cm-1": 255, "symmetry": "Bu (⊥ b)", "relative_intensity": 3, "raman_active": false, "kinetic_energy": "O 74%"}, {"frequency_cm-1": 259, "symmetry": "Ag", "relative_intensity": null, "raman_active": true, "kinetic_energy": "O 78%"}, {"frequency_cm-1": 278, "symmetry": "Bu (⊥ b)", "relative_intensity": 6, "raman_active": false, "kinetic_energy": "O 71%, H 18%"}, {"frequency_cm-1": 280, "symmetry": "Ag", "relative_intensity": null, "raman_active": true, "kinetic_energy": "O 69%, H 17%"}, {"frequency_cm-1": 281, "symmetry": "Au (∥ b)", "relative_intensity": 3, "raman_active": false, "kinetic_energy": "O 49%, Co 38%"}, {"frequency_cm-1": 284, "symmetry": "Bg", "relative_intensity": null, "raman_active": true, "kinetic_energy": "O 68%, Co 18%"}, {"frequency_cm-1": 292, "symmetry": "Au (∥ b)", "relative_intensity": 1, "raman_active": false, "kinetic_energy": "Co 44%, O 43%"}, {"frequency_cm-1": 296, "symmetry": "Bg", "relative_intensity": null, "raman_active": true, "kinetic_energy": "Co 62%, Se 19%, O 18%", "motion": "stretches Co–O"}, {"frequency_cm-1": 344, "symmetry": "Ag", "relative_intensity": null, "raman_active": true, "kinetic_energy": "O 73%, Co 21%", "motion": "shifts H₂O groups"}, {"frequency_cm-1": 346, "symmetry": "Bu (⊥ b)", "relative_intensity": 0, "raman_active": false, "kinetic_energy": "O 73%, Co 20%", "motion": "shifts H₂O groups"}, {"frequency_cm-1": 348, "symmetry": "Au (∥ b)", "relative_intensity": 4, "raman_active": false, "kinetic_energy": "O 69%, Co 24%", "motion": "shifts H₂O groups"}, {"frequency_cm-1": 350, "symmetry": "Bg", "relative_intensity": null, "raman_active": true, "kinetic_energy": "O 66%, Co 25%", "motion": "shifts H₂O groups"}, {"frequency_cm-1": 373, "symmetry": "Bg", "relative_intensity": null, "raman_active": true, "kinetic_energy": "O 89%", "motion": "bends SeO₃ groups"}, {"frequency_cm-1": 375, "symmetry": "Au (∥ b)", "relative_intensity": 0, "raman_active": false, "kinetic_energy": "O 87%", "motion": "stretches Co–O"}, {"frequency_cm-1": 407, "symmetry": "Bu (⊥ b)", "relative_intensity": 12, "raman_active": false, "kinetic_energy": "O 62%, H 31%", "motion": "stretches Co–O"}, {"frequency_cm-1": 409, "symmetry": "Ag", "relative_intensity": null, "raman_active": true, "kinetic_energy": "O 75%, H 18%", "motion": "stretches Co–O"}, {"frequency_cm-1": 422, "symmetry": "Au (∥ b)", "relative_intensity": 14, "raman_active": false, "kinetic_energy": "O 76%, Se 20%", "motion": "bends SeO₃ groups"}, {"frequency_cm-1": 430, "symmetry": "Bu (⊥ b)", "relative_intensity": 2, "raman_active": false, "kinetic_energy": "O 69%, H 19%", "motion": "bends SeO₃ groups"}, {"frequency_cm-1": 434, "symmetry": "Ag", "relative_intensity": null, "raman_active": true, "kinetic_energy": "O 85%", "motion": "bends SeO₃ groups"}, {"frequency_cm-1": 437, "symmetry": "Au (∥ b)", "relative_intensity": 1, "raman_active": false, "kinetic_energy": "H 59%, O 37%", "motion": "turns H₂O groups"}, {"frequency_cm-1": 441, "symmetry": "Bu (⊥ b)", "relative_intensity": 11, "raman_active": false, "kinetic_energy": "O 77%", "motion": "bends SeO₃ groups"}, {"frequency_cm-1": 446, "symmetry": "Ag", "relative_intensity": null, "raman_active": true, "kinetic_energy": "O 56%, H 35%", "motion": "stretches Co–O"}, {"frequency_cm-1": 450, "symmetry": "Bg", "relative_intensity": null, "raman_active": true, "kinetic_energy": "H 54%, O 42%", "motion": "turns H₂O groups"}, {"frequency_cm-1": 460, "symmetry": "Bg", "relative_intensity": null, "raman_active": true, "kinetic_energy": "O 79%", "motion": "bends SeO₃ groups"}, {"frequency_cm-1": 483, "symmetry": "Bu (⊥ b)", "relative_intensity": 14, "raman_active": false, "kinetic_energy": "O 73%", "motion": "bends SeO₃ groups"}, {"frequency_cm-1": 486, "symmetry": "Ag", "relative_intensity": null, "raman_active": true, "kinetic_energy": "O 67%, H 22%", "motion": "bends SeO₃ groups"}, {"frequency_cm-1": 495, "symmetry": "Au (∥ b)", "relative_intensity": 0, "raman_active": false, "kinetic_energy": "O 82%", "motion": "bends SeO₃ groups"}, {"frequency_cm-1": 500, "symmetry": "Bg", "relative_intensity": null, "raman_active": true, "kinetic_energy": "O 77%", "motion": "bends SeO₃ groups"}, {"frequency_cm-1": 624, "symmetry": "Ag", "relative_intensity": null, "raman_active": true, "kinetic_energy": "O 82%, Se 15%", "motion": "stretches Se–O antisymmetrically"}, {"frequency_cm-1": 625, "symmetry": "Bu (⊥ b)", "relative_intensity": 63, "raman_active": false, "kinetic_energy": "O 82%, Se 16%", "motion": "stretches Se–O antisymmetrically"}, {"frequency_cm-1": 639, "symmetry": "Bg", "relative_intensity": null, "raman_active": true, "kinetic_energy": "O 80%, Se 16%", "motion": "stretches Se–O antisymmetrically"}, {"frequency_cm-1": 640, "symmetry": "Au (∥ b)", "relative_intensity": 0, "raman_active": false, "kinetic_energy": "O 80%, Se 16%", "motion": "stretches Se–O antisymmetrically"}, {"frequency_cm-1": 709, "symmetry": "Ag", "relative_intensity": null, "raman_active": true, "kinetic_energy": "O 83%", "motion": "stretches Se–O"}, {"frequency_cm-1": 710, "symmetry": "Bu (⊥ b)", "relative_intensity": 26, "raman_active": false, "kinetic_energy": "O 82%", "motion": "stretches Se–O"}, {"frequency_cm-1": 721, "symmetry": "Au (∥ b)", "relative_intensity": 9, "raman_active": false, "kinetic_energy": "O 89%", "motion": "stretches Se–O"}, {"frequency_cm-1": 731, "symmetry": "Bg", "relative_intensity": null, "raman_active": true, "kinetic_energy": "O 83%", "motion": "stretches Se–O"}, {"frequency_cm-1": 781, "symmetry": "Au (∥ b)", "relative_intensity": 12, "raman_active": false, "kinetic_energy": "H 88%", "motion": "turns H₂O groups"}, {"frequency_cm-1": 789, "symmetry": "Bu (⊥ b)", "relative_intensity": 12, "raman_active": false, "kinetic_energy": "H 78%, O 20%", "motion": "turns H₂O groups"}, {"frequency_cm-1": 792, "symmetry": "Ag", "relative_intensity": null, "raman_active": true, "kinetic_energy": "H 77%, O 21%", "motion": "turns H₂O groups"}, {"frequency_cm-1": 795, "symmetry": "Bg", "relative_intensity": null, "raman_active": true, "kinetic_energy": "H 65%, O 31%", "motion": "turns H₂O groups"}, {"frequency_cm-1": 826, "symmetry": "Au (∥ b)", "relative_intensity": 10, "raman_active": false, "kinetic_energy": "O 78%", "motion": "stretches Se–O"}, {"frequency_cm-1": 829, "symmetry": "Ag", "relative_intensity": null, "raman_active": true, "kinetic_energy": "O 67%, H 24%", "motion": "stretches Se–O"}, {"frequency_cm-1": 834, "symmetry": "Bg", "relative_intensity": null, "raman_active": true, "kinetic_energy": "O 57%, H 34%", "motion": "stretches Se–O"}, {"frequency_cm-1": 837, "symmetry": "Bu (⊥ b)", "relative_intensity": 15, "raman_active": false, "kinetic_energy": "O 74%, H 15%", "motion": "stretches Se–O"}, {"frequency_cm-1": 864, "symmetry": "Au (∥ b)", "relative_intensity": 8, "raman_active": false, "kinetic_energy": "H 91%", "motion": "turns H₂O groups"}, {"frequency_cm-1": 873, "symmetry": "Ag", "relative_intensity": null, "raman_active": true, "kinetic_energy": "H 85%", "motion": "turns H₂O groups"}, {"frequency_cm-1": 879, "symmetry": "Bu (⊥ b)", "relative_intensity": 0, "raman_active": false, "kinetic_energy": "H 92%", "motion": "turns H₂O groups"}, {"frequency_cm-1": 884, "symmetry": "Bg", "relative_intensity": null, "raman_active": true, "kinetic_energy": "H 84%", "motion": "turns H₂O groups"}, {"frequency_cm-1": 1594, "symmetry": "Bu (⊥ b)", "relative_intensity": 26, "raman_active": false, "kinetic_energy": "H 93%", "motion": "bends H₂O groups"}, {"frequency_cm-1": 1596, "symmetry": "Ag", "relative_intensity": null, "raman_active": true, "kinetic_energy": "H 93%", "motion": "bends H₂O groups"}, {"frequency_cm-1": 1597, "symmetry": "Au (∥ b)", "relative_intensity": 0, "raman_active": false, "kinetic_energy": "H 93%", "motion": "bends H₂O groups"}, {"frequency_cm-1": 1599, "symmetry": "Bg", "relative_intensity": null, "raman_active": true, "kinetic_energy": "H 93%", "motion": "bends H₂O groups"}, {"frequency_cm-1": 3412, "symmetry": "Bu (⊥ b)", "relative_intensity": 100, "raman_active": false, "kinetic_energy": "H 95%", "motion": "stretches O–H"}, {"frequency_cm-1": 3412, "symmetry": "Ag", "relative_intensity": null, "raman_active": true, "kinetic_energy": "H 94%", "motion": "stretches O–H"}, {"frequency_cm-1": 3416, "symmetry": "Au (∥ b)", "relative_intensity": 3, "raman_active": false, "kinetic_energy": "H 94%", "motion": "stretches O–H"}, {"frequency_cm-1": 3417, "symmetry": "Bg", "relative_intensity": null, "raman_active": true, "kinetic_energy": "H 94%", "motion": "stretches O–H"}, {"frequency_cm-1": 3577, "symmetry": "Ag", "relative_intensity": null, "raman_active": true, "kinetic_energy": "H 94%", "motion": "stretches O–H"}, {"frequency_cm-1": 3578, "symmetry": "Bu (⊥ b)", "relative_intensity": 63, "raman_active": false, "kinetic_energy": "H 94%", "motion": "stretches O–H"}, {"frequency_cm-1": 3578, "symmetry": "Bg", "relative_intensity": null, "raman_active": true, "kinetic_energy": "H 94%", "motion": "stretches O–H"}, {"frequency_cm-1": 3579, "symmetry": "Au (∥ b)", "relative_intensity": 0, "raman_active": false, "kinetic_energy": "H 94%", "motion": "stretches O–H"}]}, "structure": {"cell": {"a": 4.77, "b": 12.782, "c": 7.307, "beta": 129.36}, "sites": [["Co", "4e", 0.2038, 0.2318, 0.3835], ["H", "4e", 0.2611, 0.6104, 0.9577], ["H", "4e", 0.4477, 0.6277, 0.2238], ["Se", "4e", 0.3801, 0.5979, 0.6141], ["O", "4e", 0.047, 0.6295, 0.6205], ["O", "4e", 0.2556, 0.1737, 0.6633], ["O", "4e", 0.2988, 0.674, 0.3864], ["O", "4e", 0.5026, 0.1113, 0.3845]], "relaxed_in": "r²SCAN+U+rVV10 (U = 2.3 eV on Co)", "starting_structure": "a calculated one from the Materials Project"}, "ground_state": {"method": "r²SCAN+U+rVV10", "program": "dft", "energy_above_hull_meV_per_atom": 8, "magnetic_order": "antiferromagnetic"}, "notes_on_the_results": {"notes": ["The Born charges, as means over directions and each element's atoms, are 2.15 for Co, 0.62 for H, 2.62 for Se and −1.50 for O. A line's dipole needn't follow from the mean Born charges, since their principal values run from 0.34 to 1.17 for H, from 1.82 to 3.31 for Se and from −2.68 to −0.86 for O."]}, "run_times": {"this_property": ["r²SCAN+U+rVV10 finite-difference Γ-point phonons with their ground state (32 atoms, 24 k-points, spin-polarised): 52 min on 16 vCPUs (Intel Xeon).", "r²SCAN+U+rVV10 single point with Berry-phase polarisation, 49 runs (32 atoms, 40 k-points, spin-polarised): 19 to 71 s each on 16 vCPUs, summing to 27 min.", "HSE06 single point (32 atoms, 8 k-points, spin-polarised): 73 s on 16 vCPUs (AMD EPYC).", "HSE06 DFPT permittivity and Born charges with their ground state (32 atoms, 8 k-points, further k-points of its own for the field's response, spin-polarised): 7.9 min on 16 vCPUs (AMD EPYC).", "Together these used 23 vCPU-hours."]}}